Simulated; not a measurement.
{"formula": "C13H16O4", "space_group": "P2_1", "property": "Bader charges", "method": {"name": "r²SCAN+rVV10, with Bader's analysis of the density", "program": "our DFT code", "known_error": "In our tests on over 100 crystals, our DFT code's and VASP's mean charges of an element differed by 0.01 e in the median, and by about 0.3 e at most, in perchlorates, where our DFT code's match a calculation with all the electrons."}, "notes": ["Sites are numbered by element in the order of the structure's list, and are given only where an element's atoms differ by 0.05 e or more.", "A Bader charge is not an oxidation state: in a salt it's usually smaller, and in an alloy it also counts how the atoms share the space.", "Our own script averages the atoms' charges, and gives any maximum of the density on a bond between two like atoms of a non-metal or metalloid to those atoms.", "The remaining notes are on the crystal's structure and ground state.", "In a crystal of molecules, the gap in r²SCAN+rVV10 was typically 35 to 45% narrower than by G₀W₀ in our tests."], "values": {"mean_charges_e": {"C": 0.3, "H": 0.05, "O": -1.19}, "charges_of_unlike_sites_e": {"C1": 0.46, "C2": 0.47, "C3": 0.0, "C4": -0.08, "C5": -0.08, "C6": 0.03, "C7": -0.05, "C8": 1.61, "C9": -0.06, "C10": 1.6, "C11": 0.02, "C12": 0.02, "C13": 0.01, "H1": 0.05, "H2": 0.03, "H3": 0.08, "H4": 0.05, "H5": 0.06, "H6": 0.06, "H7": 0.04, "H8": 0.04, "H9": 0.03, "H10": 0.07, "H11": 0.03, "H12": 0.07, "H13": 0.05, "H14": 0.06, "H15": 0.07, "H16": 0.04, "O1": -1.15, "O2": -1.15, "O3": -1.24, "O4": -1.24}, "mean_basin_volumes_Å3": {"C": 8.6, "H": 6.5, "O": 15.6}}, "structure": {"cell": {"a": 7.689, "b": 6.241, "c": 11.865, "beta": 95.84}, "sites": [["C", "2a", 0.0103, 0, 0.2803], ["C", "2a", 0.0348, 0.7123, 0.7821], ["C", "2a", 0.1204, 0.3167, 0.1677], ["C", "2a", 0.1308, 0.2444, 0.048], ["C", "2a", 0.1475, 0.3809, 0.6905], ["C", "2a", 0.2101, 0.6044, 0.5208], ["C", "2a", 0.2403, 0.4233, 0.6039], ["C", "2a", 0.2686, 0.8501, 0.6853], ["C", "2a", 0.2491, 0.1185, 0.006], ["C", "2a", 0.2804, 0.8639, 0.2301], ["C", "2a", 0.3096, 0.8068, 0.5666], ["C", "2a", 0.3681, 0.803, 0.1284], ["C", "2a", 0.4079, 0.0148, 0.0668], ["H", "2a", 0.0235, 0.3014, 0.9887], ["H", "2a", 0.0712, 0.6427, 0.5044], ["H", "2a", 0.0979, 0.0397, 0.3558], ["H", "2a", 0.0938, 0.4888, 0.1673], ["H", "2a", 0.1436, 0.6913, 0.8481], ["H", "2a", 0.1907, 0.2541, 0.7494], ["H", "2a", 0.2421, 0.2899, 0.2222], ["H", "2a", 0.2275, 0.0808, 0.9161], ["H", "2a", 0.2568, 0.562, 0.4397], ["H", "2a", 0.272, 0.9441, 0.5123], ["H", "2a", 0.2854, 0.6987, 0.0719], ["H", "2a", 0.3581, 0.3297, 0.5984], ["H", "2a", 0.4508, 0.7864, 0.5687], ["H", "2a", 0.4759, 0.1227, 0.1291], ["H", "2a", 0.4901, 0.721, 0.1561], ["H", "2a", 0.4988, 0.9736, 0.0053], ["O", "2a", 0.0931, 0.8439, 0.693], ["O", "2a", 0.1045, 0.8701, 0.2067], ["O", "2a", 0.3554, 0.9195, 0.3199], ["O", "2a", 0.3738, 0.8825, 0.7662]], "relaxed_in": "r²SCAN+rVV10", "starting_structure": "a measured one from the Crystallography Open Database"}, "ground_state": {"method": "r²SCAN+rVV10", "program": "our DFT code", "energy_above_hull_meV_per_atom": 209, "magnetic_order": "none"}, "notes_on_the_results": {"notes": ["The remaining notes are on the crystal's structure and ground state.", "Its volume ends 5% smaller than in the measured structure from which it began. The calculation leaves out thermal and zero-point expansion."]}, "run_times": {"this_property": ["Our DFT code, r²SCAN+rVV10 single point with Bader charges (66 atoms, 72 k-points): 66 s on 16 vCPUs (Intel Xeon)."]}}